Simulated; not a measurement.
{"formula": "Y2CoRuZn", "space_group": "Imm2", "property": "Mössbauer parameters", "of": {"nucleus": "99Ru"}, "method": {"name": "r²SCAN", "program": "dft", "known_error": "In our tests its isomer shifts missed 11 measured ones by 0.06 mm/s on average, of a range of 1.9."}, "notes": ["The parameters are for atoms at rest. Velocities are for the γ ray of 89.4 keV. The coupling is eQVzz, for the excited level's tabulated quadrupole moment Q of +231 mb (Stone, IAEA, INDC(NDS)-0833, 2021).", "The hyperfine field rests on the calculated magnetic order, leaves out its orbital and dipolar parts, which can be as large, and isn't given as a value. In our tests on two oxides, with parallel spins, it was 0.9 and 2.9 times the measured one.", "The isomer shift is against Ru metal, from the density at the nucleus by a straight line that is fitted to the measured shifts of 11 sites. Four of those are complex ions, which we calculated in salts of our own choice. We haven't compared this nucleus's calculated couplings with measured ones.", "The gradients are those of the magnetic state, whose order, uneven filling of the orbitals or slight distortion can give a site a gradient or an asymmetry that the structure's symmetry forbids.", "The remaining notes are on the crystal's structure and ground state.", "r²SCAN puts the magnetic metals Cr, Fe and Co too low in energy beside many of their compounds, so one that has been made can seem unstable, most of all where that element is among its competing phases.", "r²SCAN can give a metal moments that are too large, or that the real one lacks, and can choose the wrong order."], "caution": "The crystal's structure or ground state is in some doubt; see the notes after the results.", "values": {"sites": {"Ru": {"isomer_shift_mm_per_s": 0.07, "quadrupole_coupling_mm_per_s": 0.63, "Vzz_1e21_V_per_m2": 8.18, "asymmetry": 0.48, "Vzz_axis": "along b", "contact_hyperfine_field_T": null}}}, "structure": {"cell": {"a": 4.326, "b": 8.532, "c": 5.238}, "sites": [["Y", "4d", 0, 0.3033, 0], ["Co", "2a", 0, 0, 0.2501], ["Ru", "2a", 0, 0, 0.7217], ["Zn", "2b", 0, 0.5, 0.4997]], "relaxed_in": "r²SCAN", "starting_structure": "a calculated one from the Open Quantum Materials Database"}, "ground_state": {"method": "r²SCAN", "program": "dft", "energy_above_hull_meV_per_atom": 42, "magnetic_order": "antiferromagnetic", "kind_of_order_is_decided_in_this_method": false}, "notes_on_the_results": {"notes": ["At Ru the calculation gives a contact hyperfine field of size 12.2 T.", "By Löwdin's projections, Ru's d orbitals hold 7.67 electrons, and dxy + dx²−y² − (dxz + dyz)/2 − dz² is −0.11, with z along the axis of Vzz. These counts move charge from anions to cations, so they compare only between sites with like neighbours, and to about 0.03 electron. A positive imbalance makes Vzz more positive, but uneven p orbitals, which aren't counted, often outweigh it.", "The remaining notes are on the crystal's structure and ground state.", "The magnetic order is undecided, since the lowest states are too close to rank with confidence.", "A non-collinear magnetic order, of which none was calculated, is likely to be lower."]}, "run_times": {"this_property": ["r²SCAN single point with electric field gradients, 2 runs (10 atoms, spin-polarised): 73 s (990 k-points) and 1.9 min (2,002 k-points) on 16 vCPUs.", "r²SCAN single point (10 atoms, 512 k-points, spin-polarised): 48 s on 16 vCPUs (AMD EPYC).", "Together these used 62 vCPU-minutes."]}}